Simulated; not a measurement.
{"formula": "Fr2PbTe2", "space_group": "Ibam", "property": "electric field gradients and quadrupole couplings", "method": {"name": "r²SCAN+rVV10", "program": "dft", "known_error": "In our tests on 74 crystals, 83 quadrupole couplings of various elements lay typically 10% from the measured ones, and within 25% four times in five, though small ones can be far off."}, "notes": ["The gradients are for atoms at rest. Vzz is the tensor's principal value of largest size.", "Spin–orbit coupling is left out, which can move the gradients at and beside Pb and Te. In our tests it moved some heavy elements' by next to nothing, and Bi's in Bi₂Se₃ by over half.", "We haven't compared a gradient at Fr and Pb with measurement, so the known error doesn't cover it.", "The remaining notes are on the crystal's structure and ground state.", "Nearly all the compounds of Fr from which the hull is built are copies of like elements' compounds, so a missing competing phase is likelier than usual.", "Without spin–orbit coupling, the gap in r²SCAN+rVV10 of a compound of Pb, Bi or Po can be far wider than the real one, as it is in PbTe and Bi₂Te₃.", "With spin–orbit coupling a gap in r²SCAN+rVV10 is usually too narrow, so it needn't be nearer the real one than the gap without."], "structure": {"cell": {"a": 8.258, "b": 15.878, "c": 7.843}, "sites": [["Fr", "8j", 0.1745, 0.3553, 0], ["Pb", "4a", 0, 0, 0.25], ["Te", "8j", 0.207, 0.1111, 0]], "relaxed_in": "r²SCAN+rVV10", "starting_structure": "a guess, made by putting other elements into another crystal's structure, with its cell estimated from like compounds, by learned potentials and a fit to DFT's volumes"}, "values": {"sites": {"Fr": {"Vzz_1e21_V_per_m2": -6.83, "asymmetry": 0.08, "Vzz_axis": "towards a neighbouring Te"}, "Pb": {"Vzz_1e21_V_per_m2": -4.94, "asymmetry": 0.1}, "Te": {"Vzz_1e21_V_per_m2": -17.3, "asymmetry": 0.72}}}, "ground_state": {"method": "r²SCAN+rVV10", "program": "dft", "energy_above_hull_meV_per_atom": 0, "magnetic_order": "none"}, "notes_on_the_results": {"notes": ["Among the atoms of Fr, Vzz lies along 2 different directions."]}, "run_times": {"this_property": ["r²SCAN+rVV10 single point with electric field gradients (10 atoms, 75 k-points): 50 s on 4 vCPUs (Intel Xeon)."]}}